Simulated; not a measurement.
{"formula": "TiO2", "space_group": "I4_1/amd", "property": "band gap", "method": {"name": "HSE06, without phonons or spin–orbit coupling, but for the values that name the coupling", "program": "dft", "known_error": "In our tests on 25 oxides of early transition metals to which it gave 2 to 4 eV, HSE06 missed the measured gap, mostly an edge of absorption, by 0.4 eV on average, and was usually too wide."}, "notes": ["HSE06's band edges were sought on its k-mesh, at points where the ground state's bands lie at or near their edges, and where its own levels pointed to a narrower gap. So a place that symmetry doesn't fix is usually taken from those bands, and is only rough.", "Coordinates of k are in the reciprocal axes of the conventional cell."], "values": {"band_gap_eV": 3.64, "gap_type": "indirect", "valence_top_at": "near k = (0.44, 0.44, 0)", "conduction_bottom_at": "Γ", "least_direct_gap_eV": 3.99, "least_direct_gap_at": "near k = (0, 0, 0.56)", "band_gap_with_spin_orbit_eV": 3.64}, "measured": ["The measured band gap is 3.47 eV, an indirect gap, at 20 K, by angle-resolved photoemission, on a single crystal doped by oxygen vacancies, taken here to be of the form with space group I4_1/amd (Baldini et al., Nature Communications, 2017).", "The measured least direct gap is 3.97 eV, at 20 K, by angle-resolved photoemission, on a single crystal doped by oxygen vacancies (Baldini et al., Nature Communications, 2017).", "The measured optical gap is 3.2 eV, the edge, not the first allowed direct transition, at room temperature, by optical absorption, taken here to be of the form with space group I4_1/amd (quoted by Chiodo et al., arXiv:1003.6010, 2010).", "A measured gap includes the effects of vibrations and of spin–orbit coupling, which usually narrow it, and an optical one is lower again by the exciton's binding. Where the gap is indirect, a value that isn't said to be direct or indirect may be the lowest direct gap.", "A measured optical gap includes the effect of vibrations, which usually narrow it, by as much as 1 eV in the widest gaps. The exciton's binding lowers it too, and only some calculations include that. It can lie above a calculated one where the gap is indirect or forbidden, or where it is read from a Tauc plot, which depends on the kind of transition that is assumed.", "Measured: band gap 3.26 eV (anatase).", "Measured: band gap 3.2 eV (anatase, bulk).", "Measured: band gap 3.2 eV (anatase).", "Measured: smallest direct gap 3.98 eV (anatase, experiment quoted from earlier work).", "Measured: smallest direct gap 3.5 eV (anatase)."], "structure": {"origin_choice": 2, "cell": {"a": 3.778, "c": 9.584}, "sites": [["Ti", "4a", 0, 0.75, 0.125], ["O", "8e", 0, 0.25, 0.0823]], "relaxed_in": "r²SCAN", "starting_structure": "a measured one from the Crystallography Open Database"}, "ground_state": {"method": "r²SCAN", "program": "dft", "energy_above_hull_meV_per_atom": 0, "band_gap_eV": 2.53, "magnetic_order": "none"}, "notes_on_the_results": {"notes": ["Spin–orbit coupling doesn't change the gap in r²SCAN on this structure, and so is taken not to change HSE06's."]}, "run_times": {"this_property": ["HSE06 single point with band energies (6 atoms, 147 k-points, bands at 3 k-points): 5.0 min on 16 vCPUs (AMD EPYC).", "r²SCAN+SOC single point with band energies (6 atoms, 147 k-points, with a search for the band edges): 16 s on 16 vCPUs (AMD EPYC).", "Together these used 84 vCPU-minutes.", "Of these, the runs added for a study of the band edges with spin–orbit coupling used 4.3 vCPU-minutes."]}}